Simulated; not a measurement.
{"formula": "CaAg3", "space_group": "P6_3/mmc", "property": "optical response and colour of a metal", "method": {"name": "r²SCAN", "program": "dft", "known_error": "In our tests on 21 metals, its reflectance near 633 nm missed the measured one by 4 percentage points in the median, but by 19 to 28 in copper, TiN and AuAl₂, and in an earlier test by 38 in VN."}, "notes": ["The spectrum is that of independent particles, without local fields or spin–orbit coupling. The free electrons' damping isn't calculated, but taken as 0.1 eV. The transitions between bands are smeared by 0.1 eV, and their lifetimes, which would smooth peaks and dips, are left out.", "A reflectance is a flat surface's at normal incidence, and the colour is that of its mirror reflection in daylight. They and ε are means over polarisations. The film is free-standing and has that mean ε, and the sunlight is AM1.5G. The sphere is far smaller than the wavelength, and a value for a range is a mean over photon energy.", "r²SCAN puts the filled d bands of Ag too high, so any transitions from them begin too low, in a true metal by some tenths of an eV.", "The lowest plasmon is taken as the first energy at which ε₁ rises through zero with an ε₂ under 2, or under 5 if that zero is sharp. The strongest peak of energy loss can lie far higher."], "caution": "The crystal's structure or ground state is in some doubt; see the notes after the results.", "values": {"unscreened_plasma_energy_of_free_electrons_eV": 6.16, "least_unscreened_plasma_energy_over_polarisations_eV": 5.96, "polarisation_of_plasmon_and_onset": "none, as they are those of the mean ε", "lowest_plasmon_eV": 3.62, "interband_onset_eV": null, "width_of_clear_window_above_plasmon_eV": 0.0, "reflectance_percent": {"450 nm": 79, "550 nm": 87, "633 nm": 89, "650 nm": 89}, "permittivity_at_633_nm": {"ε1": -15, "ε2": 4.0}, "interband_ε2": {"0.5 eV": 133, "0.75 eV": 52, "1 eV": 24, "1.25 eV": 13, "1.5 eV": 7.5, "2 eV": 3.3, "3 eV": 1.3, "5 eV": 5.2}, "plasmonic_quality_−ε1/ε2_at_633_nm": 3.8, "colour_CIELAB": {"L*": 95, "a*": -1, "b*": 5, "C*": 5}, "sunlight_absorbed_by_an_opaque_piece_percent": 14, "daylight_through_a_10_nm_film_percent": 54, "width_of_hyperbolic_range_eV": 0.0, "absorption_of_a_small_sphere_in_water_um2_per_um3": {"400 to 700 nm": 50, "700 to 1350 nm": 1.6}, "mean_interband_ε2_from_800_to_2500_nm": 37}, "structure": {"cell": {"a": 6.277, "c": 4.877}, "sites": [["Ca", "2c", "1/3", "2/3", 0.25], ["Ag", "6h", 0.8459, 0.6918, 0.25]], "relaxed_in": "r²SCAN", "starting_structure": "a calculated one from the Alexandria database"}, "ground_state": {"method": "r²SCAN", "program": "dft", "energy_above_hull_meV_per_atom": 60, "magnetic_order": "none"}, "notes_on_the_results": {"notes": ["The free electrons' plasma energy is 6.16 eV (6.0 across c and 6.5 along c). With the transitions between bands, the lowest plasmon lies at 3.62 eV, where the mean ε₁ rises through zero and ε₂, with the free electrons' part, is 1.4. By axis, the lowest plasmons are: 3.80 eV across c and 3.37 eV along c.", "Up to 8 eV, the mean ε₂ of the transitions between bands has a local peak of 5.2 at 5.0 eV. It is already over 1 at 0.3 eV, the lowest energy that is looked at, so no onset is given. It is over 1 at the plasmon, so no clear window, in which it would stay under 1, opens there.", "Between 0.5 and 5 eV, a small sphere of it in water absorbs with its most prominent peak at 3.22 eV, where its cross-section for each volume is 195 μm² per μm³ and ε is −3.4 + 1.3i for the polarisation that absorbs most. The sphere's plasmon needs ε₁ near −3.5 and a small ε₂.", "From 3.38 eV to 3.79 eV, ε₁ is negative for one polarisation and positive for another, and that is the widest of several such stretches. But to count as hyperbolic it has to be larger in size than ε₂ in both, and no such range is 0.05 eV wide. Within that stretch it comes nearest at 3.56 eV, where ε is −1.4 + 0.93i across c and 1.6 + 1.7i along c.", "The remaining notes are on the crystal's structure and ground state.", "Another structure of this formula, one from Alexandria in space group R-3m, lies 44 meV per atom below the crystal."]}, "run_times": {"this_property": ["r²SCAN single point with independent-particle optics (8 atoms, 441 k-points, 127 bands, k·p interpolation between the k-points): 1.8 min on 4 vCPUs (Intel Xeon)."]}}